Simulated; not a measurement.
{"formula": "MnPt8Al2", "space_group": "C2/m", "property": "orbital make-up of the electronic states", "method": {"name": "r²SCAN, with Löwdin's projections of the states", "program": "our DFT code", "known_error": "In our tests on 61 crystals, our DFT code and VASP agreed within 0.05 eV on a centre and 1 point on a share nine times in ten, but another choice of orbitals often changes a share by 10 to 60% of itself, and typically moves a centre by 0.1 eV, or by 0.3 for an early metal's d and 0.7 for a metal's p."}, "notes": ["Our DFT code projects the states on free atoms' orbitals, made orthogonal by Löwdin's method, and our own script averages over energy, so counts and shares are approximate.", "A shell's centre is the mean energy of the middle 80% of its filled states, over all its element's atoms, and its marks are the means around their 10% and 90% points. Its count includes its share of the bonds, so a formally empty shell has one too.", "Energies are from the Fermi level, and states are counted down to −12 eV, or −17 for Al 3p. A shell may have gaps between its marks, so its centre is a mean and needn't be a level. Weight in a distant band can pull a mark far out, and the centre too.", "Densities of states are of both spins, and are converged to about 5%, except beside narrow peaks and in dips. Those at the Fermi level are averaged over about 0.1 eV, so beside a steep edge they take in its tail.", "The rest of the states lies in shells that aren't named, such as most elements' outer s, or in no orbital, as between the atoms. Most metals' empty p shells aren't projected on, so their neighbours' counts and shares take in part of that weight.", "These states are calculated without spin–orbit coupling, which would split Pt 5d.", "The remaining notes are on the crystal's structure and ground state.", "r²SCAN can give a metal moments that are too large, or that the real one lacks, and can choose the wrong order."], "values": {"filled_shells": {"Mn 3d": {"electrons_per_atom": 5.4, "centre_eV": -3.07, "lower_mark_eV": -5.2, "upper_mark_eV": -1.3}, "Pt 5d": {"electrons_per_atom": 9.0, "centre_eV": -3.52, "lower_mark_eV": -6.0, "upper_mark_eV": -1.0}, "Al 3p": {"electrons_per_atom": 2.2, "centre_eV": -5.01, "lower_mark_eV": -8.2, "upper_mark_eV": -1.4}}, "states_at_the_fermi_level_per_eV_per_atom": 0.64, "mean_states_per_eV_per_atom_in_ranges_from_the_fermi_level": {"−1.5 to 0 eV": 0.86, "−0.3 to 0 eV": 0.64, "0 to 0.3 eV": 0.58, "0 to 1.5 eV": 0.39}, "shares_at_the_fermi_level_percent": {"Pt 5d": 78, "Al 3p": 5, "Mn 3d": 4, "the rest": 14}, "states_at_the_fermi_level_per_eV_per_atom_of_its_element": {"Mn 3d": 0.25, "Pt 5d": 0.68, "Al 3p": 0.18}}, "structure": {"cell": {"a": 13.844, "b": 3.98, "c": 6.264, "beta": 108.22}, "sites": [["Mn", "2a", 0, 0, 0], ["Pt", "4i", 0.1015, 0, 0.4645], ["Pt", "4i", 0.1782, 0, 0.9316], ["Pt", "4i", 0.3519, 0, 0.7879], ["Pt", "4i", 0.4544, 0, 0.2739], ["Al", "4i", 0.2779, 0, 0.3475]], "relaxed_in": "r²SCAN", "starting_structure": "a calculated one from the Alexandria database"}, "ground_state": {"method": "r²SCAN", "program": "our DFT code", "energy_above_hull_meV_per_atom": 78, "magnetic_order": "antiferromagnetic"}, "notes_on_the_results": {"notes": ["Within 1.5 eV of the Fermi level the density of states, per eV and atom and averaged over about 0.1 eV, is highest (1.28) at −1.30 eV. Within 1.5 eV of the Fermi level it is lowest (0.30) at +1.40 eV."]}, "run_times": {"this_property": ["Our DFT code, r²SCAN single point with density of states (22 atoms, 9×9×9 k-mesh, 17×17×17 k-mesh for the density of states, spin-polarised): 19 min on 16 vCPUs (Intel Xeon)."]}}